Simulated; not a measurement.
{"fragment": "BH3", "formula": "BH3", "face": "Co(0001)", "about": "Part of a network of reactions for the thermal atomic layer deposition of Co on itself. The slab was cut from the crystal at rev-vdW-DF2's lattice (a = 2.478, c = 4.003 Å), and is 6.0 Å thick, with its lowest 50% of atoms held. It's a magnet in rev-vdW-DF2, with up to 1.7 μB on an atom, and the learned potentials that proposed its structures take no spin. In rev-vdW-DF2's tests of this slab with Cl, CO and an adatom, a finer k-mesh than the energies' moved an energy of adsorption by up to 0.02 eV (1.2%), a wider cell (where the site was the same) by 0.01 eV (0.7%), and more held layers by 0.02 eV (0.9%), where the percentages are of those energies' mean size. r²SCAN+rVV10 makes the clean slab a stronger magnet than rev-vdW-DF2 does (1.80 μB an atom against 1.67), and can stand apart on it: counted from CH₄ and H₂, it puts a C atom 0.67 eV higher, against at most 0.13 on the pure metals without spin.", "method": "Plane-wave PAW DFT. rev-vdW-DF2 made the structures and vibrations, from starts that learned potentials proposed, and r²SCAN+rVV10, optB88-vdW and RPBE are single points on those structures. optB88-vdW is close kin to rev-vdW-DF2, so their agreement shows little, and RPBE has no dispersion, so it binds large fragments too weakly. A star marks what is adsorbed. Each fragment is alone in its cell on a clean face, where a film that grows is crowded and rough. Energies are electronic, with no zero-point energy unless they say so. The slab is Co64, with its lowest 32 atoms held, in a cell of 0.85 nm² by 20 Å, with a dipole correction. Its k-mesh is 2×2 shifted for structures and 3×3 shifted for energies, which are extrapolated from a Gaussian smearing of 0.2 eV. Each energy had a search for lower electronic states. rev-vdW-DF2's also tested for a magnet, and the other methods have spin only where it found one. Free molecules and solids were relaxed in rev-vdW-DF2 too, in cells and meshes of their own, and each method has one cutoff for them and the slab. Atoms count as bonded within 1.22 times the sum of their covalent radii plus 0.1 Å, and hollows of different stacking aren't told apart. Wavenumbers are with the slab held still, so by the reduced mass the stretch of a bond to one of its atoms is too low, by up to about half where that atom is much the lighter.", "search": "The learned potential PET-MAD relaxed 32 starts, which were made by docking it at random sites. It then tried 16 changes to the lowest. Another learned potential relaxed 96 more starts. DFT relaxed 3 of the proposed structures.", "known_errors": ["Against 9 binding energies of H, O and small molecules on Ru, Rh and Ir, derived from measurements, the mean absolute error was 0.33 eV (29% of the mean size) in rev-vdW-DF2, 0.49 (43%) in r²SCAN+rVV10, 0.33 (29%) in optB88-vdW and 0.29 (25%) in RPBE. In rev-vdW-DF2, all of them were too strong. RPBE's error is mostly that of NH₃ and two alkanes, which it binds too weakly or not at all. In rev-vdW-DF2, 7 differences between them of over 0.2 eV (0.61 on average) were 25% off, and 100% had the right sign. So rev-vdW-DF2 missed our pass mark (0.2 eV and 25%, with differences under 50% off and 85% right in sign). Trends between faces are barely tested. No measured case had a halogen, a precursor or a large ligand, or was on Mo or a compound.", "A random 75 early fragments were searched again, about three times as hard and from another seed. In rev-vdW-DF2 that found a state over 0.1 eV lower (3% of a mean formation energy) in 6 of them, by at most 0.8 eV. The larger ones among them had had about 50 to 65 starts on PET-MAD, where later ones have 112."], "first_starts_that_became_something_else_on_PET-MAD": {"BH* + 2 H*": 1}, "adsorption_energy_eV": {"reaction": "BH3(g) → BH3*", "rev-vdW-DF2": -2.33, "r²SCAN+rVV10": -2.44, "optB88-vdW": -2.15, "RPBE": -1.66, "range": "0.78 eV, 36% of their mean size (0.29 eV without RPBE)", "signs": "agree"}, "desorption": {"about": "Whole, by detailed balance with an ideal gas, assuming that every collision sticks with no barrier, on 15 sites a nm². It may react sooner. The adsorbate's atoms vibrate harmonically on a rigid slab, with imaginary modes and those under 50 cm⁻¹ raised to that, which understates the entropy of what is loosely bound.", "°C": [200, 300, 400], "rev-vdW-DF2_zero_point_change_on_adsorbing_eV": 0.04, "free_energy_of_adsorption_at_10_Pa_eV": {"rev-vdW-DF2": [-1.15, -0.91, -0.66], "r²SCAN+rVV10": [-1.26, -1.02, -0.77], "optB88-vdW": [-0.97, -0.72, -0.47], "RPBE": [-0.48, -0.23, 0.02]}, "log10_rate_constant_per_s": {"rev-vdW-DF2": [-8.0, -3.7, -0.7], "r²SCAN+rVV10": [-9.1, -4.6, -1.5], "optB88-vdW": [-6.0, -2.0, 0.7], "RPBE": [-0.7, 2.3, 4.4], "range": [8.4, 6.9, 5.9], "range_without_RPBE": [3.1, 2.6, 2.2]}}, "in_rev-vdW-DF2": {"bonded": "B to 3 Co; H to 1 Co (×3)", "bonds_to_the_slab_Å": {"B1–Co(s)": [2.04, 2.04, 2.04], "H2–Co(s)": [1.77], "H3–Co(s)": [1.77], "H4–Co(s)": [1.77]}, "own_bonds_Å": {"B1–H2": 1.28, "B1–H3": 1.28, "B1–H4": 1.28}, "bader_charge_e": -0.38, "bader_charges_e": {"B1": 1.05, "H2": -0.48, "H3": -0.48, "H4": -0.48}, "work_function_eV": {"clean": 5.21, "with_it": 5.05}, "d_band_centre_of_the_bonded_atoms_when_clean_eV": -1.39, "moment_of_the_cell_μB": {"clean": 106.89, "with_it": 105.96}, "largest_move_of_a_slab_atom_Å": 0.08, "wavenumbers_cm-1": "335 341 441 485 671 680 917 924 1168 1941 2007 2010", "poses_and_their_eV_above_it_on_the_structures_mesh": [["B to 3 Co; H to 1 Co (×3)", 0.0], ["B to 3 Co; H to 1 Co (×3)", 0.02]], "structure_Å": "B1 0.00 0.00 1.45; H2 1.07 -0.62 1.80; H3 -1.06 -0.62 1.81; H4 0.00 1.23 1.81; Co(s) -1.29 -0.75 0.06; Co(s) 1.29 -0.74 0.05; Co(s) 0.00 1.49 0.06"}, "run_times": ["a search for a fragment's poses with the learned potential PET-MAD (68 atoms): 97 s on 16 vCPUs (AMD EPYC).", "relaxations with a learned potential, and not DFT (68 atoms): 4 s on one shared H100.", "rev-vdW-DF2 relaxation of a slab, 4 runs (64 to 68 atoms): 82 to 274 s each on 16 vCPUs (AMD EPYC, Intel Xeon).", "rev-vdW-DF2 single point on a slab, with a search for lower electronic states, 3 runs (64 to 68 atoms): 148 to 186 s each on 16 vCPUs (AMD EPYC, Intel Xeon).", "r²SCAN+rVV10 single point on a slab, with a search for lower electronic states, 2 runs (64 to 68 atoms): 273 to 364 s each on 16 vCPUs (AMD EPYC, Intel Xeon).", "optB88-vdW single point on a slab, with a search for lower electronic states, 2 runs (64 to 68 atoms): 120 to 151 s each on 16 vCPUs (AMD EPYC, Intel Xeon).", "RPBE single point on a slab, with a search for lower electronic states, 2 runs (64 to 68 atoms): 126 to 286 s each on 16 vCPUs (AMD EPYC, Intel Xeon).", "rev-vdW-DF2 force constants of an adsorbate by finite differences in the DFT code (68 atoms): 467 s on 16 vCPUs (AMD EPYC)."]}